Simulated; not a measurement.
{"formula": "Ba2Pt6SiSb", "space_group": "C2/m", "property": "electric field gradients and quadrupole couplings", "method": {"name": "r²SCAN", "program": "dft", "known_error": "These runs use's own PAW data, which differ from the ground state's."}, "notes": ["The gradients are for atoms at rest. Vzz is the tensor's principal value of largest size. A coupling is the size of eQVzz/h, for the isotope's tabulated quadrupole moment Q (Stone, IAEA, INDC(NDS)-0833, 2021). A site's number counts its element's sites in the structure's order.", "Spin–orbit coupling is left out, which can move the gradients at and beside Pt and Sb. In our tests it moved some heavy elements' by next to nothing, and Bi's in Bi₂Se₃ by over half."], "caution": "Some of these results are doubtful; see the notes after them.", "structure": {"cell": {"a": 12.163, "b": 5.738, "c": 8.222, "beta": 128.26}, "sites": [["Ba", "4i", 0.2514, 0, 0.6895], ["Pt", "4i", 0.244, 0, 0.1335], ["Pt", "8j", 0.0395, 0.244, 0.8007], ["Si", "2a", 0, 0, 0], ["Sb", "2d", 0, 0.5, 0.5]], "relaxed_in": "r²SCAN", "starting_structure": "a calculated one from the Alexandria database"}, "values": {"sites": {"Ba": {"Vzz_1e21_V_per_m2": 4.8, "asymmetry": 0.75, "isotope": "137Ba", "quadrupole_coupling_size_MHz": 27.4, "highest_NQR_line_MHz": 14.9}, "Pt1": {"Vzz_1e21_V_per_m2": -19.4, "asymmetry": 0.03, "Vzz_axis": "at 21° to its shortest bond (to Si)"}, "Pt2": {"Vzz_1e21_V_per_m2": -17.3, "asymmetry": 0.43, "Vzz_axis": "at 30° to its shortest bond (to Si)"}, "Si": {"Vzz_1e21_V_per_m2": -3.35, "asymmetry": 0.29}, "Sb": {"Vzz_1e21_V_per_m2": 5.83, "asymmetry": 0.32, "isotope": "121Sb", "quadrupole_coupling_size_MHz": 76.6, "highest_NQR_line_MHz": 22.5}}}, "ground_state": {"method": "r²SCAN", "program": "dft", "energy_above_hull_meV_per_atom": 39, "magnetic_order": "none"}, "notes_on_the_results": {"notes": ["By Löwdin's projections in the DFT code, Pt1's d orbitals hold 9.10 electrons, and dxy + dx²−y² − (dxz + dyz)/2 − dz² is +0.21, with z along the axis of Vzz; Pt2's d orbitals hold 9.11 electrons, and dxy + dx²−y² − (dxz + dyz)/2 − dz² is +0.20, with z along the axis of Vzz. These counts move charge from anions to cations, so they compare only between sites with like neighbours, and to about 0.03 electron. A positive imbalance makes Vzz more positive, but uneven p orbitals, which aren't counted, often outweigh it.", "The gradient at Pt1 and Pt2 is what is left of large parts that cancel.", "At Ba, Si and Sb, a coarser mesh of k-points may change the gradient by up to a quarter, or by 0.04 × 10²¹ V/m² where it is small.", "We haven't compared a gradient at Pt1 and Pt2 with measurement, so the known error doesn't cover it."]}, "run_times": {"this_property": ["r²SCAN single point with electric field gradients (10 atoms, 1,764 k-points): 2.1 min on 16 vCPUs (Intel Xeon).", "r²SCAN single point with electric field gradients on a coarser k-mesh as a check (10 atoms, 864 k-points): 4.4 min on 4 vCPUs (Intel Xeon).", "r²SCAN single point (10 atoms, 400 k-points): 15 s on 16 vCPUs (AMD EPYC).", "Together these used 56 vCPU-minutes."]}}